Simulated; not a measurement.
{"material": "Mo₀.₅W₀.₅Se₂ on MgAl₂Se₄", "family": "stacked monolayers of unlike semiconductors", "design": {"first": "MgAl2Se4", "second": "Mo0.5W0.5Se2"}, "what": "The band offsets of one monolayer on another. The barrier for an electron is the second sheet's conduction edge less the first's, and for a hole the first's valence edge less the second's. Where a sheet's two faces are of different elements, the one named last faces the other sheet. A polar sheet's free structure may be given either way up. No sheet's stability was tested. Structures are Cartesian, in Å.", "method": "Each free sheet is relaxed in r²SCAN+rVV10 within its structure type, after a rough relaxation in PBEsol. Its band edges against the vacuum are HSE06's, with r²SCAN's shift by spin–orbit coupling. A slightly strained common cell, relaxed in r²SCAN+rVV10, adds the dipole that joining makes. It stands for a twisted or incommensurate stack, on which the spacing and binding depend. The sheets' mixing of states and screening of each other are left out, as are excitons, and an alloy is one ordered cell. All is in VASP, without spin polarisation.", "check_against_measurements": {"summary": "No barrier for electrons was scored against a measurement in this family. Five between dichalcogenides of Mo, W or Pt were missed by 0.07 eV on average (Baranowski 2017, Li 2021, Catanzaro 2023, Zhao 2024, Zhang 2025). The one that was found for another sheet, from MoS₂ into BN, is converted from two measurements for holes that disagree (Xing 2020, Huberich 2026), and the calculation is 1.3 eV under their mean. The barrier for holes failed its check, mostly through doubtful measurements that it missed by up to 2.8 eV, as from WSe₂ into SnS₂ (Zribi 2019). It was 0.4 to 0.5 eV too small into BN from three dichalcogenides (Ulstrup 2019, Sushko 2020, Magorrian 2022), and 0.4 too large from MoSe₂ into PbI₂ (Xiao 2020). From WS₂ into GaS it is 0.97 eV, against 0.58 for stoichiometric GaS and 0.92 for a sulphur-poor film (Lu 2021). The least change below is a guess from those misses. No binding energy was checked.", "properties": {"barrier for electrons": {"bar": "unchecked", "least_change_taken_as_resolved": "0.6 eV"}}, "failed": {"barrier for holes": "an error in a change of 1.12 eV, against a bar of 0.35 and 1.07 for predicting no change, mostly through three doubtful measurements among nine"}}, "caution": "Some of these results are doubtful; see the notes after them.", "first": {"name": "MgAl2Se4", "formula": "MgAl2Se4", "structure_type": "octahedra between two planes of tetrahedra", "edges_against_the_facing_vacuum_eV": {"r2SCAN": {"valence": -5.153, "conduction": -3.225}, "HSE06": {"valence": -5.462, "conduction": -3.23}, "HSE06_with_spin_orbit_shift": {"valence": -5.329, "conduction": -3.228}}, "edges_in_this_cell's_zone": ["Γ", "Γ"], "gap_eV": 2.101, "least_direct_gap_eV": 2.101, "vacuum_rise_from_far_to_facing_side_eV": 0.0, "before_relaxing": {"symbols": ["Mg", "Se", "Se", "Al", "Al", "Se", "Se"], "cell": [[3.92225, 0.0, 0.0], [-1.961125, 3.396768, 0.0], [0.0, 0.0, 23.64387]], "positions": [[0.0, 0.0, 11.821935], [1.961125, 1.132256, 13.259772], [-0.0, 2.264512, 10.384098], [1.961125, 1.132256, 15.570261], [-0.0, 2.264512, 8.073609], [0.0, 0.0, 16.64387], [0.0, 0.0, 7.0]]}, "relaxed": {"symbols": ["Mg", "Se", "Se", "Al", "Al", "Se", "Se"], "cell": [[3.870182, 0.0, 0.0], [-1.935091, 3.351676, 0.0], [0.0, 0.0, 23.573022]], "positions": [[0.0, 0.0, 11.786511], [1.935091, 1.117225, 13.23052], [0.0, 2.234451, 10.342501], [1.935091, 1.117225, 15.516418], [0.0, 2.234451, 8.056604], [0.0, 0.0, 16.573022], [0.0, 0.0, 7.0]]}}, "second": {"name": "Mo0.5W0.5Se2", "formula": "MoWSe4", "structure_type": "trigonal prisms, with the metals ordered in a 2×2 cell", "edges_against_the_facing_vacuum_eV": {"r2SCAN": {"valence": -5.431, "conduction": -3.841}, "HSE06": {"valence": -5.625, "conduction": -3.689}, "HSE06_with_spin_orbit_shift": {"valence": -5.459, "conduction": -3.7}}, "edges_in_this_cell's_zone": ["K", "K"], "gap_eV": 1.759, "least_direct_gap_eV": 1.759, "vacuum_rise_from_far_to_facing_side_eV": -0.0, "before_relaxing": {"symbols": ["Se", "Mo", "Se", "Se", "Mo", "Se", "Se", "W", "Se", "Se", "W", "Se"], "cell": [[6.7072, 0.0, 0.0], [-3.3536, 5.808606, 0.0], [0.0, 0.0, 17.349461]], "positions": [[-0.0, 1.936202, 7.0], [0.0, 0.0, 8.674731], [-0.0, 1.936202, 10.349461], [-1.6768, 4.840505, 7.0], [-1.6768, 2.904303, 8.674731], [-1.6768, 4.840505, 10.349461], [3.3536, 1.936202, 7.0], [3.3536, 0.0, 8.674731], [3.3536, 1.936202, 10.349461], [1.6768, 4.840505, 7.0], [1.6768, 2.904303, 8.674731], [1.6768, 4.840505, 10.349461]]}, "relaxed": {"symbols": ["Se", "Mo", "Se", "Se", "Mo", "Se", "Se", "W", "Se", "Se", "W", "Se"], "cell": [[6.614551, 0.000337, 0.0], [-3.306984, 5.727864, 0.0], [0.0, 0.0, 17.327171]], "positions": [[0.001063, 1.909902, 7.0], [0.004813, 0.002779, 8.663585], [0.001063, 1.909902, 10.327171], [-1.652429, 4.773834, 7.0], [-1.648679, 2.866711, 8.663585], [-1.652429, 4.773834, 10.327171], [3.306635, 1.909087, 7.002465], [-0.004978, 5.72499, 8.663585], [3.306635, 1.909087, 10.324706], [1.653143, 4.773019, 7.002465], [1.648514, 2.861058, 8.663585], [1.653143, 4.773019, 10.324706]]}}, "alignment": "type II, with electrons in Mo₀.₅W₀.₅Se₂ and holes in MgAl₂Se₄, 1.72 eV apart", "barriers_from_first_into_second_eV": {"electron": -0.376, "hole": 0.034}, "stack": {"principal_strains": [[-0.0256, -0.0257], [0.0278, 0.0278]], "spacing_A": 3.509, "rigid_binding_meV_per_A2": 14.25, "rise_of_second_sheet_by_the_dipole_eV": 0.097, "before_relaxing": {"symbols": ["Mg", "Se", "Se", "Al", "Al", "Se", "Se", "Mg", "Se", "Se", "Al", "Al", "Se", "Se", "Mg", "Se", "Se", "Al", "Al", "Se", "Se", "Mg", "Se", "Se", "Al", "Al", "Se", "Se", "Mg", "Se", "Se", "Al", "Al", "Se", "Se", "Mg", "Se", "Se", "Al", "Al", "Se", "Se", "Mg", "Se", "Se", "Al", "Al", "Se", "Se", "Mg", "Se", "Se", "Al", "Al", "Se", "Se", "Mg", "Se", "Se", "Al", "Al", "Se", "Se", "Mg", "Se", "Se", "Al", "Al", "Se", "Se", "Mg", "Se", "Se", "Al", "Al", "Se", "Se", "Mg", "Se", "Se", "Al", "Al", "Se", "Se", "Mg", "Se", "Se", "Al", "Al", "Se", "Se", "Se", "Mo", "Se", "Se", "Mo", "Se", "Se", "W", "Se", "Se", "W", "Se", "Se", "Mo", "Se", "Se", "Mo", "Se", "Se", "W", "Se", "Se", "W", "Se", "Se", "Mo", "Se", "Se", "Mo", "Se", "Se", "W", "Se", "Se", "W", "Se", "Se", "Mo", "Se", "Se", "Mo", "Se", "Se", "W", "Se", "Se", "W", "Se"], "cell": [[13.596455, 0.0, 0.0], [-6.79766, 11.774548, 0.0], [0.0, 0.0, 30.176193]], "positions": [[-3.13712, 10.868813, 11.786511], [-3.660162, 8.755433, 13.23052], [-1.56837, 9.359255, 10.342501], [-3.660162, 8.755433, 15.516418], [-1.56837, 9.359255, 8.056604], [-3.13712, 10.868813, 16.573022], [-3.13712, 10.868813, 7.0], [0.523421, 9.963079, 11.786511], [0.000378, 7.849699, 13.23052], [2.09217, 8.453521, 10.342501], [0.000378, 7.849699, 15.516418], [2.09217, 8.453521, 8.056604], [0.523421, 9.963079, 16.573022], [0.523421, 9.963079, 7.0], [4.183961, 9.057344, 11.786511], [3.660918, 6.943964, 13.23052], [5.75271, 7.547787, 10.342501], [3.660918, 6.943964, 15.516418], [5.75271, 7.547787, 8.056604], [4.183961, 9.057344, 16.573022], [4.183961, 9.057344, 7.0], [7.844501, 8.15161, 11.786511], [7.321459, 6.03823, 13.23052], [9.41325, 6.642052, 10.342501], [7.321459, 6.03823, 15.516418], [9.41325, 6.642052, 8.056604], [7.844501, 8.15161, 16.573022], [7.844501, 8.15161, 7.0], [-2.091413, 7.245875, 11.786511], [-2.614456, 5.132495, 13.23052], [-0.522664, 5.736318, 10.342501], [-2.614456, 5.132495, 15.516418], [-0.522664, 5.736318, 8.056604], [-2.091413, 7.245875, 16.573022], [-2.091413, 7.245875, 7.0], [1.569127, 6.340141, 11.786511], [1.046085, 4.226761, 13.23052], [3.137876, 4.830583, 10.342501], [1.046085, 4.226761, 15.516418], [3.137876, 4.830583, 8.056604], [1.569127, 6.340141, 16.573022], [1.569127, 6.340141, 7.0], [5.229668, 5.434407, 11.786511], [4.706625, 3.321026, 13.23052], [6.798417, 3.924849, 10.342501], [4.706625, 3.321026, 15.516418], [6.798417, 3.924849, 8.056604], [5.229668, 5.434407, 16.573022], [5.229668, 5.434407, 7.0], [8.890208, 4.528672, 11.786511], [8.367165, 2.415292, 13.23052], [10.458957, 3.019115, 10.342501], [8.367165, 2.415292, 15.516418], [10.458957, 3.019115, 8.056604], [8.890208, 4.528672, 16.573022], [8.890208, 4.528672, 7.0], [-1.045707, 3.622938, 11.786511], [12.027705, 1.509558, 13.23052], [0.523043, 2.11338, 10.342501], [12.027705, 1.509558, 15.516418], [0.523043, 2.11338, 8.056604], [-1.045707, 3.622938, 16.573022], [-1.045707, 3.622938, 7.0], [2.614834, 2.717203, 11.786511], [2.091791, 0.603823, 13.23052], [4.183583, 1.207646, 10.342501], [2.091791, 0.603823, 15.516418], [4.183583, 1.207646, 8.056604], [2.614834, 2.717203, 16.573022], [2.614834, 2.717203, 7.0], [6.275374, 1.811469, 11.786511], [-1.045328, 11.472636, 13.23052], [7.844123, 0.301911, 10.342501], [-1.045328, 11.472636, 15.516418], [7.844123, 0.301911, 8.056604], [6.275374, 1.811469, 16.573022], [6.275374, 1.811469, 7.0], [9.935914, 0.905734, 11.786511], [2.615212, 10.566902, 13.23052], [4.707004, 11.170724, 10.342501], [2.615212, 10.566902, 15.516418], [4.707004, 11.170724, 8.056604], [9.935914, 0.905734, 16.573022], [9.935914, 0.905734, 7.0], [0.0, 0.0, 11.786511], [6.275752, 9.661167, 13.23052], [-5.228911, 10.26499, 10.342501], [6.275752, 9.661167, 15.516418], [-5.228911, 10.26499, 8.056604], [0.0, 0.0, 16.573022], [0.0, 0.0, 7.0], [3.70831, 4.094276, 23.176193], [3.704451, 6.054418, 21.512608], [3.70831, 4.094276, 19.849022], [5.407725, 1.150639, 23.176193], [5.403866, 3.110781, 21.512608], [5.407725, 1.150639, 19.849022], [0.310947, 4.095287, 23.173728], [3.714529, 0.173127, 21.512608], [0.310947, 4.095287, 19.851487], [2.010362, 1.15165, 23.173728], [2.015115, 3.116764, 21.512608], [2.010362, 1.15165, 19.851487], [0.30948, 9.98155, 23.176193], [0.305621, 11.941691, 21.512608], [0.30948, 9.98155, 19.849022], [2.008895, 7.037913, 23.176193], [2.005036, 8.998055, 21.512608], [2.008895, 7.037913, 19.849022], [-3.087883, 9.98256, 23.173728], [0.3157, 6.060401, 21.512608], [-3.087883, 9.98256, 19.851487], [-1.388468, 7.038924, 23.173728], [-1.383715, 9.004037, 21.512608], [-1.388468, 7.038924, 19.851487], [10.506537, 4.094276, 23.176193], [10.502678, 6.054418, 21.512608], [10.506537, 4.094276, 19.849022], [12.205952, 1.150639, 23.176193], [12.202093, 3.110781, 21.512608], [12.205952, 1.150639, 19.849022], [7.109175, 4.095287, 23.173728], [10.512757, 0.173127, 21.512608], [7.109175, 4.095287, 19.851487], [8.80859, 1.15165, 23.173728], [8.813342, 3.116764, 21.512608], [8.80859, 1.15165, 19.851487], [7.107708, 9.98155, 23.176193], [7.103848, 11.941691, 21.512608], [7.107708, 9.98155, 19.849022], [8.807123, 7.037913, 23.176193], [8.803263, 8.998055, 21.512608], [8.807123, 7.037913, 19.849022], [3.710345, 9.98256, 23.173728], [7.113927, 6.060401, 21.512608], [3.710345, 9.98256, 19.851487], [5.40976, 7.038924, 23.173728], [5.414512, 9.004037, 21.512608], [5.40976, 7.038924, 19.851487]]}, "relaxed": {"symbols": ["Mg", "Se", "Se", "Al", "Al", "Se", "Se", "Mg", "Se", "Se", "Al", "Al", "Se", "Se", "Mg", "Se", "Se", "Al", "Al", "Se", "Se", "Mg", "Se", "Se", "Al", "Al", "Se", "Se", "Mg", "Se", "Se", "Al", "Al", "Se", "Se", "Mg", "Se", "Se", "Al", "Al", "Se", "Se", "Mg", "Se", "Se", "Al", "Al", "Se", "Se", "Mg", "Se", "Se", "Al", "Al", "Se", "Se", "Mg", "Se", "Se", "Al", "Al", "Se", "Se", "Mg", "Se", "Se", "Al", "Al", "Se", "Se", "Mg", "Se", "Se", "Al", "Al", "Se", "Se", "Mg", "Se", "Se", "Al", "Al", "Se", "Se", "Mg", "Se", "Se", "Al", "Al", "Se", "Se", "Se", "Mo", "Se", "Se", "Mo", "Se", "Se", "W", "Se", "Se", "W", "Se", "Se", "Mo", "Se", "Se", "Mo", "Se", "Se", "W", "Se", "Se", "W", "Se", "Se", "Mo", "Se", "Se", "Mo", "Se", "Se", "W", "Se", "Se", "W", "Se", "Se", "Mo", "Se", "Se", "Mo", "Se", "Se", "W", "Se", "Se", "W", "Se"], "cell": [[13.596455, 0.0, 0.0], [-6.79766, 11.774548, 0.0], [0.0, 0.0, 30.501434]], "positions": [[-3.159297, 10.874484, 11.86017], [-3.672887, 8.768155, 13.334391], [-1.564428, 9.374999, 10.386553], [-3.668217, 8.763955, 15.610063], [-1.569244, 9.358215, 8.108581], [-3.131346, 10.883233, 16.697777], [-3.137203, 10.867705, 7.002403], [0.561313, 9.973311, 11.851356], [-0.001182, 7.847211, 13.304877], [2.102469, 8.436725, 10.388967], [-0.004585, 7.845811, 15.579194], [2.092355, 8.454845, 8.11167], [0.527309, 9.959554, 16.670394], [0.523662, 9.964071, 7.009629], [4.199332, 9.073514, 11.861073], [3.649363, 6.951663, 13.326514], [5.75645, 7.56373, 10.382139], [3.660701, 6.932712, 15.603432], [5.751637, 7.549343, 8.103685], [4.186897, 9.044171, 16.702436], [4.182948, 9.058681, 7.004015], [7.83778, 8.172866, 11.862471], [7.340159, 6.03922, 13.332693], [9.397293, 6.637476, 10.39081], [7.317996, 6.040208, 15.609647], [9.414274, 6.643258, 8.11209], [7.841337, 8.155419, 16.717564], [7.845101, 8.150554, 7.005386], [-2.120298, 7.274657, 11.856809], [-2.600439, 5.134831, 13.326705], [-0.54186, 5.734946, 10.3884], [-2.620386, 5.129354, 15.603803], [-0.520682, 5.735594, 8.110758], [-2.098918, 7.250967, 16.686156], [-2.091394, 7.243851, 7.008783], [1.558629, 6.300414, 11.855402], [1.041366, 4.209477, 13.336469], [3.149806, 4.819155, 10.39013], [1.040174, 4.21846, 15.612933], [3.137424, 4.830237, 8.111666], [1.556976, 6.335007, 16.69065], [1.571022, 6.34088, 7.009357], [5.239812, 5.473508, 11.863525], [4.696639, 3.337158, 13.328934], [6.798797, 3.924936, 10.404175], [4.708452, 3.319585, 15.605553], [6.799001, 3.925094, 8.124985], [5.227378, 5.428055, 16.714476], [5.230941, 5.431944, 7.013046], [8.919027, 4.500369, 11.862941], [8.361152, 2.399257, 13.327273], [10.471087, 3.007652, 10.380595], [8.379526, 2.419213, 15.603331], [10.461653, 3.019797, 8.102622], [8.889099, 4.53255, 16.713918], [8.887808, 4.530228, 7.012764], [-1.039257, 3.601395, 11.86025], [12.033121, 1.504263, 13.338662], [0.523477, 2.108265, 10.37844], [12.033962, 1.50717, 15.616027], [0.524708, 2.113573, 8.099683], [-1.054201, 3.621195, 16.714231], [-1.043374, 3.623937, 7.002435], [2.599659, 2.700884, 11.861516], [2.084148, 0.604816, 13.337902], [4.168582, 1.203311, 10.380583], [2.089378, 0.611982, 15.615432], [4.183905, 1.206035, 8.102956], [2.616756, 2.720413, 16.717308], [2.616941, 2.718115, 7.003944], [6.236757, 1.800845, 11.862611], [-1.049811, 11.460183, 13.318912], [7.84837, 0.316091, 10.389818], [-1.041074, 11.482842, 15.594328], [7.845562, 0.301886, 8.111995], [6.289891, 1.815804, 16.700297], [6.278638, 1.813746, 7.012619], [9.957944, 0.900745, 11.861455], [2.626657, 10.569686, 13.327691], [4.712704, 11.17332, 10.379117], [2.627339, 10.563818, 15.602818], [4.707631, 11.172068, 8.100425], [9.9464, 0.899717, 16.706603], [9.935256, 0.906576, 7.004501], [0.00014, 0.000299, 11.859631], [6.277408, 9.66857, 13.339929], [-5.23392, 10.268028, 10.379596], [6.278882, 9.663056, 15.617607], [-5.229083, 10.264943, 8.100703], [0.003827, 0.000914, 16.723654], [0.000549, 0.00012, 7.0], [3.707001, 4.091678, 23.469653], [3.707842, 6.056864, 21.842086], [3.706098, 4.096383, 20.200712], [5.392951, 1.153824, 23.481324], [5.398503, 3.107899, 21.836117], [5.394934, 1.134249, 20.216519], [0.318897, 4.088339, 23.470199], [3.709372, 0.164403, 21.847763], [0.325481, 4.105759, 20.20976], [2.005243, 1.150898, 23.466681], [2.02008, 3.113939, 21.834824], [2.012905, 1.1431, 20.204885], [0.304911, 9.984214, 23.501434], [7.093375, 0.168272, 21.860465], [0.301427, 9.979465, 20.243398], [2.018278, 7.035057, 23.489375], [2.00412, 9.004829, 21.866466], [2.011789, 7.054634, 20.227513], [-3.097458, 9.97779, 23.483931], [0.328471, 6.060955, 21.855793], [-3.080021, 9.964887, 20.22897], [-1.383321, 7.02817, 23.487486], [-1.382108, 8.998782, 21.869093], [-1.368985, 7.040462, 20.233475], [10.506548, 4.088725, 23.470298], [-3.089684, 6.049149, 21.84436], [10.509311, 4.09349, 20.201225], [12.205941, 1.154935, 23.469042], [-1.391379, 3.112177, 21.834214], [12.196917, 1.153152, 20.19838], [7.107966, 4.098989, 23.462757], [10.509311, 0.184267, 21.844182], [7.105923, 4.0933, 20.200339], [8.808679, 1.164447, 23.475986], [8.812032, 3.121701, 21.835759], [8.79307, 1.152438, 20.218962], [7.102513, 9.981919, 23.470028], [0.299455, 0.165354, 21.832664], [7.103459, 9.976993, 20.200429], [8.801944, 7.028325, 23.471338], [-4.79831, 8.989569, 21.84271], [8.814739, 7.030055, 20.204126], [3.720088, 9.996111, 23.479568], [7.114849, 6.060217, 21.830855], [3.69888, 9.996596, 20.223385], [5.417797, 7.043078, 23.465735], [5.413187, 9.010475, 21.838841], [5.409947, 7.049536, 20.204675]]}}, "notes_on_the_results": {"warnings": ["One barrier is too near zero for this method to settle the type of alignment."]}, "run_times": ["r²SCAN+rVV10 relaxation of a free sheet in VASP, on 8×8 k-points (7 atoms): 272 s on 16 vCPUs (AMD EPYC).", "r²SCAN and HSE06 bands of a free sheet in VASP, on 12×12 k-points (7 atoms): 394 s on 16 vCPUs (AMD EPYC).", "r²SCAN bands of a free sheet with spin–orbit coupling in VASP, on 24×24 k-points (7 atoms): 183 s on 16 vCPUs (AMD EPYC).", "r²SCAN+rVV10 relaxation of a free sheet in VASP, on 5×5 k-points (12 atoms): 2,702 s on 16 vCPUs (Intel Xeon).", "r²SCAN and HSE06 bands of a free sheet in VASP, on 6×6 k-points (12 atoms): 463 s on 60 vCPUs (Intel Xeon).", "r²SCAN bands of a free sheet with spin–orbit coupling in VASP, on 6×6 k-points (12 atoms): 241 s on 60 vCPUs (Intel Xeon).", "r²SCAN+rVV10 search for the stack's spacing in VASP, on 2×2 k-points (139 atoms): 4,958 s on 60 vCPUs (AMD EPYC).", "r²SCAN+rVV10 relaxation of the stack in VASP, on 2×2 k-points, 5 runs (139 atoms): 2,979 to 9,426 s each on 60 vCPUs (AMD EPYC).", "r²SCAN+rVV10 energy and dipole of the stack in VASP, on 2×2 k-points (139 atoms): 1,848 s on 60 vCPUs (AMD EPYC).", "r²SCAN+rVV10 energy and dipole of the stack's lower sheet in VASP, on 2×2 k-points (91 atoms): 627 s on 60 vCPUs (Intel Xeon).", "r²SCAN+rVV10 energy and dipole of the stack's upper sheet in VASP, on 2×2 k-points (48 atoms): 1,296 s on 60 vCPUs (AMD EPYC)."]}